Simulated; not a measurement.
{"formula": "NbNi4Pt", "space_group": "F-43m", "property": "magnetic ordering temperature, exchange couplings and magnons", "method": {"name": "r²SCAN linear response, with a classical Monte Carlo", "program": "The DFT code and UppASD 6.0.2"}, "notes": ["The spins are turned slightly, with all the electrons free to relax, and the energy is mapped on E = −Σ J e·e over pairs of unit vectors, so a positive J favours parallel spins.", "The Curie–Weiss temperature is much rougher than an ordering temperature, and can have the wrong sign where couplings compete.", "A coupling's neighbours are the number of such pairs that an atom of its first site has, on average.", "The values leave out spin–orbit coupling."], "caution": "Some of these results are doubtful; see the notes after them.", "structure": {"cell": {"a": 6.633}, "sites": [["Nb", "4a", 0, 0, 0], ["Ni", "16e", 0.6248, 0.6248, 0.6248], ["Pt", "4c", 0.25, 0.25, 0.25]], "relaxed_in": "r²SCAN", "starting_structure": "a calculated one from the Alexandria database"}, "values": {"curie_temperature_K": 61, "mean_field_temperature_K": 119, "curie_weiss_temperature_K": 119, "model_keeps_the_order": true, "magnon_bandwidth_meV": 350, "mean_spins_with_what_they_induce_μB": {"Ni": 0.26}, "chief_couplings": [{"pair": "Ni–Ni", "distance_Å": 2.35, "neighbours": 3, "J_meV": 6.8}, {"pair": "Ni–Ni", "distance_Å": 2.35, "neighbours": 3, "J_meV": 4.03}, {"pair": "Ni–Ni", "distance_Å": 4.06, "neighbours": 12, "J_meV": 0.3}, {"pair": "Ni–Ni", "distance_Å": 4.69, "neighbours": 6, "J_meV": -0.13}, {"pair": "Ni–Ni", "distance_Å": 4.69, "neighbours": 6, "J_meV": -0.01}, {"pair": "Ni–Ni", "distance_Å": 5.24, "neighbours": 6, "J_meV": -0.48}, {"pair": "Ni–Ni", "distance_Å": 5.24, "neighbours": 6, "J_meV": -0.2}, {"pair": "Ni–Ni", "distance_Å": 6.2, "neighbours": 12, "J_meV": 0.18}, {"pair": "Ni–Ni", "distance_Å": 6.2, "neighbours": 12, "J_meV": 0.03}, {"pair": "Ni–Ni", "distance_Å": 7.04, "neighbours": 6, "J_meV": -0.51}, {"pair": "Ni–Ni", "distance_Å": 7.04, "neighbours": 12, "J_meV": -0.01}]}, "ground_state": {"method": "r²SCAN", "program": "dft", "energy_above_hull_meV_per_atom": 0, "magnetic_order": "ferromagnetic"}, "notes_on_the_results": {"notes": ["In this calculation it is a metal. The moment on Nb (0.11 μB) counts as induced, and not as a spin. Induced moments are by Hirshfeld's partitioning.", "All of one atom's couplings add up to: Ni +30.7 meV. The model fades them out between 12 and 24 Å, and each sum is of the faded ones, though the chief couplings are given whole.", "In the model this order is stable against every small turn, so no spiral, canting or other order lies lower.", "Moments this small change their size as they turn, which the model leaves out, so the temperatures may be wrong by a factor of two or more. Couplings that oppose this order cancel 33% of those that favour it. The Monte Carlo's figure is sensitive to errors in that share.", "The magnons are from linear spin-wave theory without anisotropy, and the stiffness D of ħω = Dq² is 284 meV Å². That is an exchange stiffness A of 1.6 pJ/m. But the long waves depend too much on distant couplings for that to be given as a value. The higher magnons would be broadened by the electrons' spin flips. The model holds these small moments at a fixed size, so its magnons may be far off.", "The response is on a k-mesh of 1,331 points, with a smearing of 0.1 eV.", "A metal's distant couplings converge slowly. In our test on 142 metals of up to 16 atoms, by the force theorem, a k-mesh 1.5 times as fine, with the couplings faded out by 36 Å, changed the mean-field temperature by a median 1%. It changed those stiffnesses and magnon speeds that we would give as values by a median 3%, and one in ten by over 14%, and it reversed the order's stability against small turns in 9 of the metals.", "The remaining notes are on the crystal's structure and ground state.", "DFT often gives a metal weak moments that the real one lacks, so this one's may not be real."]}, "run_times": {"this_property": ["r²SCAN single point (6 atoms, 6×6×6 k-mesh, spin-polarised, light settings): 7 s on 4 vCPUs (AMD EPYC).", "r²SCAN single point with exchange couplings (6 atoms, 11×11×11 k-mesh, spin-polarised): 7.7 min on 8 vCPUs (Intel Xeon).", "UppASD, classical Heisenberg Monte Carlo temperature scan with the model's ground state and spin waves (4 spins and 6,368 couplings per cell, supercells of some thousands of spins): 11 min on 4 vCPUs (AMD EPYC).", "Together these used 1.8 vCPU-hours."]}}